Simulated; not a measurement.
{"defect": "a dangling bond on Ga, backed by three N", "passivant": "Ge in place of the Ga", "place": "0.6 Å into the Al₀.₂₅Ga₀.₇₅N from interface 1, the metal face, (0001), of Al₀.₂₅Ga₀.₇₅N under SiO₂", "stack": "SiO₂ on the polar faces of Al₀.₂₅Ga₀.₇₅N", "series": ["one dangling bond's passivants (at H156, a dangling bond on Ga, backed by three N) in a stack of SiO₂ on the polar faces of Al₀.₂₅Ga₀.₇₅N, by the passivant", "Ge in place of the Ga on the dangling bonds in a stack of SiO₂ on the polar faces of Al₀.₂₅Ga₀.₇₅N"], "model": "The clean cell has 266 atoms and is 11.5 × 11.5 Å in the plane. It repeats 12 Å of Al₀.₂₅Ga₀.₇₅N and 13 Å of amorphous SiO₂, with no vacuum. In the plane the Al₀.₂₅Ga₀.₇₅N has r²SCAN's lattice constant of GaN (a = 3.184 Å). About a quarter of each plane's cations are Al, at random, but its band edges are an ordered alloy's. The film is one small, fully bonded network of about 2.3 g/cm³, which stands in for the glass. Interface 1 has nine Ga–O and three Al–O bonds to the film. Interface 2 has seven N–Si and four N–Ga bonds to the film, with four Ga atoms in the film beside it. Both faces' bonding was chosen by counting electrons, to fill every bond and to offset the crystal's polarisation. The cell has one threefold Al atom and three threefold O atoms. The cell began with the bonds of a model of SiO₂ on the polar faces of GaN. That is one of 48 networks that were annealed by switching bonds under a model of springs, with six H atoms on chosen sorts of site. The learned potential PET-MAD relaxed the lowest, and r²SCAN chose among eight for a low energy, a clean gap, a small field in the channel and a usual density. The cell was aged until 47 anneals and pushes with PET-MAD proposed nothing that r²SCAN put 0.01 eV lower. r²SCAN then relaxed its atoms and its period. A real interface has many local structures, and this is only one.", "method": "Plane-wave PAW DFT in our DFT code, with waves that fade out about a cutoff of 510 eV and end at 561, the one k-point (¼, ¼, ¼) and 0.01 eV of Gaussian smearing. The meta-GGA r²SCAN and the screened hybrid HSE06 each relaxed all the atoms, at a fixed lattice. The learned potential PET-MAD, which knows no charge, relaxed 12 starts of the bare defect and 17 with the passivant, and proposed their forms. Rough neutral single points, and then the relaxed states' orbitals, suggested which charges could be stable with the Fermi level between about -1.0 and 5.3 eV on HSE06's scale below. No charge past ±4 was tried, nor past ±2 in a cell that differs from the clean one only by an O atom or an added H. r²SCAN relaxed the likeliest forms, and any that were built by rule, with the charge +1, 0 or −1 when bare and +4, +2, +1, 0, −1 or −2 with the passivant. HSE06 relaxed the lowest of them, and further starts. Each charge's lowest state was then solved again with a free spin and a search for lower electronic states. A charge counts only if it stays at the defect, and its periodic images are removed by this study's own solution of Komsa and Pasquarello's model for layered dielectrics. The single points are only of the charges that HSE06 holds. So small a cell can't show a shallow level. A layer's band edges are calculated apart, in the same functional on a k-mesh, and lined up by the potential at its inner atoms. They are the bulk material's, and lack a thin layer's confinement, though a monolayer's are those of the lone sheet. A crystal's have r²SCAN's shift from spin–orbit coupling, which nothing else has, and a glass's lie in the tails of its bands. No energy has vibrations or temperature.", "known_errors": "Against 10 measured activation energies of H₂'s reaction with dangling bonds and of the H's loss, with zero-point terms, HSE06 was 0.35 eV off on average (16% of their size). That missed our marks, but beat predicting no change between like cases. The others' mean misses were: HISS 0.36 eV (17%), r²SCAN 0.39 eV (18%). At the Si and Ge of a channel, its barriers counted from H₂ in the gas were on average 0.33 eV too low (21%), and its energies to free an H atom 0.48 eV too high (18%). Some of the measured barriers count from H₂ dissolved in the oxide, which could move that first error by 0.1 eV (6%) either way. Those are all in Si, SiGe, SiC or SiO₂, and no other material's, passivant's or step's energy was checked. r²SCAN's anharmonic X–H stretches were on average 2.6% from 12 measured ones, some of them on free surfaces. That failed our check, as it did no better between like cases than predicting no change. Against 10 measured levels of dangling bonds at Si and SiC under SiO₂, HSE06 was 0.58 eV off on average (28% of the gap). That failed our check, as it did no better between like cases than predicting no change. On Si its +1/0 levels were on average 0.31 eV too low (28%), and its 0/−1 levels 0.13 eV too high (12%). On SiC those of a C adatom over a second-layer C, which may not be the measured centre, were 2.01 eV too high (62%). On the hollow site, which was tried afterwards, its +1/0 level was 0.43 eV too low (13%), and its 0/−1 level 0.92 eV too high (28%). Against 46 measured levels of main-group defects in bulk crystals, placed in the middle of such stacks' channels, HSE06 gave a value for 43, and was 0.13 eV off on average (7% of the gap). That missed our marks, but beat predicting no change between like cases. Against 24 measured levels of transition metals placed likewise, HSE06 was 0.18 eV off on average (13% of the gap). That passed our check. Against 9 measured levels in insulators, which are less surely assigned, HSE06 gave a value for 7, and was 0.54 eV off on average (8% of the insulator's calculated gap), mostly too low. That missed our marks, but beat predicting no change between like cases. Against 36 measured valence offsets at insulators, HSE06 was 0.73 eV off on average (36% of their size), mostly too low. That missed our marks, but beat predicting no change between like cases. HSE06's isotropic hyperfine couplings were a median of 22% from 9 measured ones. That missed our marks, but beat predicting no change between like cases. This stack's HSE06 barrier for holes from Al₀.₂₅Ga₀.₇₅N into amorphous SiO₂, at its (0001) face, is 2.27 eV (70%) under one laboratory's measurement. A 4×4 k-mesh moved r²SCAN's formation energies of seven defects by up to 0.03 eV (about 1%) in a stack on Si that is 12 Å wide, and a Si vacancy's by 0.18 eV (about 5%) in one of 11 Å. The search for forms had one round unless the method says two, and it can miss a lower one, above all in a glass. After one round, a harder search put some charge over 0.1 eV lower in r²SCAN in 18 of 70 random defects, by 0.55 eV on average (19% of those formation energies) and up to 1.3. After two, a third round did so in 8 of 50 others, by 0.47 eV on average (23% of those formation energies) and up to 1.0. A state with fewer than two unpaired electrons had our DFT code's light search for lower electronic states, and its standard one lowered none of 180 such states. In 139 defects, VASP's r²SCAN levels on the same structures differed by 0.02 eV on average (0.8% of the first layer's HSE06 gap). In 73 cases drawn at random, a wider search from another seed found a passivated form over 0.1 eV lower in r²SCAN for 21, by up to 3.44 eV (74% of its binding energy). In 69 cases, VASP's r²SCAN binding energy on the same structures differed by 0.03 eV on average (0.5%).", "notes": ["At a level outside the gap of Al₀.₂₅Ga₀.₇₅N, one of the two charges would in time give its carrier to those bands. It stays at the defect here, since this thin cell's gap is wider or its own atoms hold it.", "With the passivant: In HSE06 these atoms have left their sites in the clean stack, by up to 1.6 Å: in charge +2, +1 and 0, O152. The energies and levels of such a charge include that rearrangement."], "conventions": "Edges, levels and orbitals count from each functional's own valence edge of Al₀.₂₅Ga₀.₇₅N, where that layer comes nearest to the bare defect. A built-in field makes that edge vary with depth, which moves any energy that changes the charge. A binding energy is what it takes to remove the passivant, and a reaction energy is negative where passivation gives energy off. A solid element has its r²SCAN structure, a dense k-mesh, and no spin unless it's Cr, Mn, Fe, Co or Ni. A hybrid's energy for a metal is a doubtful zero, as the program often warned there of an unstable state, and its search lowered Co and Ni by 0.1 to 0.3 eV an atom. An energy at an edge or at mid-gap has the Fermi level there in Al₀.₂₅Ga₀.₇₅N, and each defect in its lowest held charge. Atoms keep their numbers in the clean stack, added ones follow those, and z runs across the layers. Each near atom is at its periodic image nearest the defect, so a bond may cross the cell's edge. An IAO charge is an atom's charge in our DFT code's intrinsic atomic orbitals.", "band_edges_eV": {"HSE06": {"Al₀.₂₅Ga₀.₇₅N": {"valence": 0.0, "conduction": 3.72}, "amorphous SiO₂": {"valence": -0.98, "conduction": 6.49}}, "HISS": {"Al₀.₂₅Ga₀.₇₅N": {"valence": 0.0, "conduction": 4.6}, "amorphous SiO₂": {"valence": -1.25, "conduction": 7.29}}, "TASK": {"Al₀.₂₅Ga₀.₇₅N": {"valence": 0.0, "conduction": 3.68}, "amorphous SiO₂": {"valence": -0.89, "conduction": 7.61}}, "r²SCAN": {"Al₀.₂₅Ga₀.₇₅N": {"valence": 0.0, "conduction": 2.9}, "amorphous SiO₂": {"valence": -0.73, "conduction": 5.63}}, "G₀W₀ from HSE06, in the bulk crystal, on HSE06's scale, with no like correction to the defect's levels": {"known_error": "G₀W₀'s edges aren't shown to be better than the hybrids'. It has no vertex terms or vibrations, its gap of Si is 1.41 eV, or 26% over the 1.12 measured at room temperature, and a start from r²SCAN made seven crystals' gaps 6 to 15% narrower.", "Al₀.₂₅Ga₀.₇₅N": {"valence": -0.83, "conduction": 3.65}}}, "effect on the gap of Al₀.₂₅Ga₀.₇₅N": {"bare, it has a deep level in the gap; with the passivant, it has a deep level in the gap": ["HSE06", "r²SCAN"], "bare, it has a deep level in the gap; with the passivant, it has a deep level in the gap, apart from carriers that the stack's own atoms trap beside it": ["HISS", "TASK"]}, "lowest_held_charges_as_the_Fermi_level_rises_through_that_gap": {"bare": {"HSE06": ["+1", "0"], "HISS": ["+1", "0", "−1"], "TASK": ["+1", "0", "−1"], "r²SCAN": ["+1", "0"]}, "passivated": {"HSE06": ["+2", "+1", "0"], "HISS": ["+2", "+1", "0", "−1 (with carriers in a trap beside the site)"], "TASK": ["+2", "+1", "0", "−1 (with carriers in a trap beside the site)"], "r²SCAN": ["+2", "+1", "0"]}}, "charge_transition_levels_eV": {"bare": {"+1/0": {"HSE06": 3.08, "HISS": 3.58, "TASK": 2.51, "r²SCAN": 2.38}, "0/−1": {"HSE06": 3.74, "HISS": 4.25, "TASK": 3.61, "r²SCAN": 3.13}}, "passivated": {"+2/+1": {"HSE06": 1.29, "HISS": 1.56, "TASK": 0.83, "r²SCAN": 0.68}, "+1/0": {"HSE06": 1.8, "HISS": 2.28, "TASK": 1.33, "r²SCAN": 1.22}}}, "agreement_of_the_functionals": {"all_give_the_reaction_with_the_elements_one_sign": true}, "bare_at_mid-gap_in_HSE06": [{"charge": "+1", "net_spin_moment_mu_B": 0, "atoms": [{"atom": "Ga138", "bonds_angstrom": {"N124": 1.867, "N122": 1.872, "N125": 1.883}, "bond_angles_degrees": [115.2, 116.6, 122.3], "iao_charge": 0.97, "iao_charge_in_the_clean_stack": 0.67}], "largest_move_of_a_host_atom_angstrom": {"within 5 Å": 0.44, "beyond": 0.12}, "localised_orbitals": [{"eV": 4.34, "spin": "both", "filling": 0.0, "share_on_the_near_atoms": 0.5, "largest_shares": {"Ga138": 0.22, "N124": 0.05, "N122": 0.05, "N125": 0.04}}], "included_correction_for_periodic_images_eV": 0.12}], "passivated_in_HSE06": [{"charge": "+2", "net_spin_moment_mu_B": 0, "atoms": [{"atom": "Ge267", "bonds_angstrom": {"N125": 1.805, "N124": 1.81, "N122": 1.819}, "bond_angles_degrees": [118.1, 118.6, 121.7], "iao_charge": 1.34}, {"atom": "Ga146", "bonds_angstrom": {"N133": 1.902, "N130": 1.905, "N128": 1.979}, "bond_angles_degrees": [108.9, 110.0, 121.2], "iao_charge": 1.0, "iao_charge_in_the_clean_stack": 0.95}, {"atom": "O247", "bonds_angstrom": {"Si201": 1.647, "Ga148": 1.877}, "bond_angles_degrees": [106.5], "iao_charge": -0.84}, {"atom": "Ga148", "bonds_angstrom": {"O247": 1.877, "N130": 1.916, "N123": 1.917, "N122": 2.038}, "bond_angles_degrees": [86.8, 94.8, 107.9, 110.2, 118.3, 138.5], "iao_charge": 0.96, "iao_charge_in_the_clean_stack": 0.94}, {"atom": "O152", "bonds_angstrom": {"Si201": 1.642, "Al141": 1.793}, "bond_angles_degrees": [143.1], "iao_charge": -0.91, "iao_charge_in_the_clean_stack": -0.87}], "new_bonds_angstrom": {"N122–Ge267": 1.82, "N124–Ge267": 1.81, "N125–Ge267": 1.81, "Al141–O152": 1.79, "Ga148–O247": 1.88}, "broken_bonds_angstrom": {"Ga146–O247": 2.36, "Ga148–O152": 2.79}, "largest_move_of_a_host_atom_angstrom": {"within 5 Å": 1.52, "beyond": 0.58}, "localised_orbitals": [{"eV": 2.91, "spin": "both", "filling": 0.0, "share_on_the_near_atoms": 0.77, "largest_shares": {"Ge267": 0.35, "N122": 0.1, "N124": 0.1, "N125": 0.08}}], "included_correction_for_periodic_images_eV": 0.44}, {"charge": "+1", "net_spin_moment_mu_B": 1, "atoms": [{"atom": "Ge267", "bonds_angstrom": {"N125": 1.908, "N122": 1.927, "N124": 1.93}, "bond_angles_degrees": [107.7, 107.8, 110.9], "iao_charge": 1.0}, {"atom": "Ga137", "bonds_angstrom": {"N132": 1.878, "N121": 1.907, "N124": 1.909}, "bond_angles_degrees": [112.1, 112.6, 123.0], "iao_charge": 0.99, "iao_charge_in_the_clean_stack": 0.98}, {"atom": "O151", "bonds_angstrom": {"Si191": 1.617, "Ga140": 1.827}, "bond_angles_degrees": [132.4], "iao_charge": -0.86, "iao_charge_in_the_clean_stack": -0.82}, {"atom": "Ga142", "bonds_angstrom": {"N135": 1.889, "N126": 1.905, "N121": 1.927}, "bond_angles_degrees": [112.3, 114.8, 120.9], "iao_charge": 1.0, "iao_charge_in_the_clean_stack": 0.99}, {"atom": "O154", "bonds_angstrom": {"Si178": 1.633, "Al144": 1.773}, "bond_angles_degrees": [136.9], "iao_charge": -0.92, "iao_charge_in_the_clean_stack": -0.86}, {"atom": "Ga146", "bonds_angstrom": {"N133": 1.891, "N130": 1.892, "N128": 1.934}, "bond_angles_degrees": [112.4, 113.2, 120.2], "iao_charge": 1.0, "iao_charge_in_the_clean_stack": 0.95}, {"atom": "O247", "bonds_angstrom": {"Si201": 1.632, "Ga148": 1.848}, "bond_angles_degrees": [111.3], "iao_charge": -0.86}, {"atom": "Ga148", "bonds_angstrom": {"O247": 1.848, "N130": 1.929, "N123": 1.936, "N122": 2.015}, "bond_angles_degrees": [90.2, 94.4, 108.8, 109.9, 116.9, 136.3], "iao_charge": 0.94, "iao_charge_in_the_clean_stack": 0.94}], "new_bonds_angstrom": {"N122–Ge267": 1.93, "N124–Ge267": 1.93, "N125–Ge267": 1.91, "Al141–O152": 1.78, "Ga148–O247": 1.85}, "broken_bonds_angstrom": {"Ga137–O151": 2.81, "Ga142–O154": 2.8, "Ga146–O247": 2.65, "Ga148–O152": 2.92}, "largest_move_of_a_host_atom_angstrom": {"within 5 Å": 1.67, "beyond": 0.68}, "hirshfeld_spins": {"Ge267": 0.53, "N122": 0.1, "N124": 0.1, "N125": 0.09}, "hyperfine_couplings_MHz": [{"atom": "Ge267", "isotope": "Ge-73", "isotropic": -476.6, "principal_values": [-524.9, -452.5, -452.3]}, {"atom": "Ga110", "isotope": "Ga-69", "isotropic": 50.5, "principal_values": [44.7, 45.2, 61.4]}, {"atom": "Ga107", "isotope": "Ga-69", "isotropic": 42.8, "principal_values": [37.0, 37.5, 53.9]}, {"atom": "N122", "isotope": "N-14", "isotropic": 28.0, "principal_values": [22.3, 22.5, 39.2]}], "localised_orbitals": [{"eV": 0.33, "spin": "up", "filling": 1.0, "share_on_the_near_atoms": 0.87, "largest_shares": {"Ge267": 0.46, "N122": 0.12, "N125": 0.11, "N124": 0.1}}, {"eV": 2.57, "spin": "down", "filling": 0.0, "share_on_the_near_atoms": 0.86, "largest_shares": {"Ge267": 0.47, "N122": 0.1, "N124": 0.09, "N125": 0.09}}], "included_correction_for_periodic_images_eV": 0.11}, {"charge": "0", "net_spin_moment_mu_B": 0, "atoms": [{"atom": "Ge267", "bonds_angstrom": {"N125": 2.058, "N122": 2.083, "N124": 2.106}, "bond_angles_degrees": [98.2, 98.5, 101.0], "iao_charge": 0.67}, {"atom": "Ga137", "bonds_angstrom": {"N124": 1.876, "N132": 1.888, "N121": 1.911}, "bond_angles_degrees": [112.4, 113.8, 123.0], "iao_charge": 0.98, "iao_charge_in_the_clean_stack": 0.98}, {"atom": "O151", "bonds_angstrom": {"Si191": 1.604, "Ga140": 1.83}, "bond_angles_degrees": [135.7], "iao_charge": -0.87, "iao_charge_in_the_clean_stack": -0.82}, {"atom": "Ga142", "bonds_angstrom": {"N135": 1.886, "N126": 1.897, "N121": 1.916}, "bond_angles_degrees": [113.4, 115.1, 120.8], "iao_charge": 0.99, "iao_charge_in_the_clean_stack": 0.99}, {"atom": "O154", "bonds_angstrom": {"Si178": 1.621, "Al144": 1.76}, "bond_angles_degrees": [143.1], "iao_charge": -0.93, "iao_charge_in_the_clean_stack": -0.86}, {"atom": "Ga146", "bonds_angstrom": {"N130": 1.886, "N133": 1.892, "N128": 1.92}, "bond_angles_degrees": [113.2, 114.1, 119.6], "iao_charge": 0.99, "iao_charge_in_the_clean_stack": 0.95}, {"atom": "O247", "bonds_angstrom": {"Si201": 1.625, "Ga148": 1.85}, "bond_angles_degrees": [112.8], "iao_charge": -0.86}, {"atom": "Ga148", "bonds_angstrom": {"O247": 1.85, "N130": 1.941, "N123": 1.952, "N122": 1.971}, "bond_angles_degrees": [90.6, 93.6, 109.3, 110.7, 115.7, 136.0], "iao_charge": 0.93, "iao_charge_in_the_clean_stack": 0.94}], "new_bonds_angstrom": {"N122–Ge267": 2.08, "N124–Ge267": 2.11, "N125–Ge267": 2.06, "Al141–O152": 1.79, "Ga148–O247": 1.85}, "broken_bonds_angstrom": {"Ga137–O151": 2.9, "Ga142–O154": 2.94, "Ga146–O247": 2.74, "Ga148–O152": 2.98}, "largest_move_of_a_host_atom_angstrom": {"within 5 Å": 1.73, "beyond": 0.73}, "localised_orbitals": [{"eV": 1.15, "spin": "both", "filling": 1.0, "share_on_the_near_atoms": 0.89, "largest_shares": {"Ge267": 0.46, "N122": 0.12, "N125": 0.11, "N124": 0.1}}], "included_correction_for_periodic_images_eV": 0.0, "near_atoms_angstrom": {"Ge267": [0.0, 0.0, 0.0], "N125": [0.41, 1.82, -0.87], "N122": [-1.78, -0.51, -0.95], "N124": [1.31, -1.19, -1.14], "Al141": [-1.01, 2.96, -0.27], "O152": [-1.51, 2.46, 1.37], "Ga137": [0.96, -2.98, -0.72], "Ga143": [2.2, 2.35, -0.19], "Ga140": [3.1, -0.81, -0.42], "Al136": [-2.21, -2.32, -0.51], "Ga148": [-3.16, 0.83, -0.51], "Ga110": [0.47, 1.83, -2.84], "Ga107": [-1.71, -0.45, -2.93], "O151": [2.76, -1.68, 1.15], "Al109": [1.35, -1.19, -3.01], "N93": [0.06, 0.06, -3.56], "O259": [0.62, 1.39, 3.31], "N121": [-0.83, -3.52, -1.11], "N128": [3.54, 1.05, -0.93], "N123": [-2.63, 2.6, -1.14], "Si201": [-2.83, 1.9, 2.16], "O247": [-3.93, 1.48, 1.04], "Si191": [3.08, -1.42, 2.7], "N126": [-0.45, 4.73, -1.0], "N132": [2.21, -4.36, -0.99], "N130": [-4.89, 0.2, -1.12], "Ga142": [-5.34, -0.68], "Al144": [1.2, 5.39, -0.28], "Ga146": [5.36, 1.53, -0.61], "O154": [0.43, 5.62, 1.28], "Si178": [0.66, 5.47, 2.88], "N133": [-5.72, 3.35, -0.96], "N135": [-3.5, 5.68, -1.02]}}, {"charge": "−1", "net_spin_moment_mu_B": 1, "atoms": [{"atom": "Ge267", "bonds_angstrom": {"N124": 2.02, "N122": 2.059, "N125": 2.16}, "bond_angles_degrees": [98.0, 98.9, 100.5], "iao_charge": 0.66}, {"atom": "Ga137", "bonds_angstrom": {"N124": 2.013, "N132": 2.022, "N121": 2.075}, "bond_angles_degrees": [101.7, 103.4, 108.6], "iao_charge": 0.59, "iao_charge_in_the_clean_stack": 0.98}, {"atom": "O151", "bonds_angstrom": {"Si191": 1.594, "Ga140": 1.837}, "bond_angles_degrees": [143.3], "iao_charge": -0.86, "iao_charge_in_the_clean_stack": -0.82}, {"atom": "Ga142", "bonds_angstrom": {"N121": 1.864, "N135": 1.892, "N126": 1.904}, "bond_angles_degrees": [114.6, 115.0, 118.6], "iao_charge": 0.99, "iao_charge_in_the_clean_stack": 0.99}, {"atom": "O154", "bonds_angstrom": {"Si178": 1.625, "Al144": 1.789}, "bond_angles_degrees": [143.3], "iao_charge": -0.92, "iao_charge_in_the_clean_stack": -0.86}], "new_bonds_angstrom": {"N122–Ge267": 2.06, "N124–Ge267": 2.02, "N125–Ge267": 2.16}, "broken_bonds_angstrom": {"Ga137–O151": 2.63, "Ga142–O154": 2.92}, "largest_move_of_a_host_atom_angstrom": {"within 5 Å": 0.43, "beyond": 0.71}, "hirshfeld_spins": {"Ga137": 0.52, "N121": 0.09}, "hyperfine_couplings_MHz": [{"atom": "Ga137", "isotope": "Ga-69", "isotropic": 3995.4, "principal_values": [3902.2, 3906.2, 4177.8]}, {"atom": "N121", "isotope": "N-14", "isotropic": 45.9, "principal_values": [41.6, 41.8, 54.3]}, {"atom": "O151", "isotope": "O-17", "isotropic": -31.5, "principal_values": [-42.6, -26.0, -25.8]}, {"atom": "N132", "isotope": "N-14", "isotropic": 29.0, "principal_values": [26.7, 26.7, 33.6]}], "localised_orbitals": [{"eV": 1.65, "spin": "up", "filling": 1.0, "largest_shares": {"Ge267": 0.45, "N124": 0.12, "N122": 0.11, "N125": 0.09}}, {"eV": 1.71, "spin": "down", "filling": 1.0, "largest_shares": {"Ge267": 0.46, "N124": 0.12, "N122": 0.11, "N125": 0.1}}, {"eV": 3.09, "spin": "up", "filling": 1.0, "share_on_the_near_atoms": 0.69, "largest_shares": {"Ga137": 0.5, "N121": 0.1}}], "included_correction_for_periodic_images_eV": 0.13}, {"charge": "−2", "net_spin_moment_mu_B": 0, "atoms": [{"atom": "Ge267", "bonds_angstrom": {"N124": 1.936, "N122": 2.083, "N125": 2.217}, "bond_angles_degrees": [96.5, 99.5, 100.8], "iao_charge": 0.64}, {"atom": "N121", "bonds_angstrom": {"Al106": 1.818, "Ga142": 1.824, "Al136": 1.842}, "bond_angles_degrees": [106.3, 113.8, 115.1], "iao_charge": -1.02, "iao_charge_in_the_clean_stack": -0.95}, {"atom": "Ga137", "bonds_angstrom": {"N132": 2.283}, "iao_charge": 0.29, "iao_charge_in_the_clean_stack": 0.98}, {"atom": "N124", "bonds_angstrom": {"Al109": 1.809, "Ga140": 1.911, "Ge267": 1.936}, "bond_angles_degrees": [107.9, 111.5, 127.0], "iao_charge": -0.95, "iao_charge_in_the_clean_stack": -0.94}, {"atom": "O151", "bonds_angstrom": {"Si191": 1.58, "Ga140": 1.827}, "bond_angles_degrees": [148.7], "iao_charge": -0.86, "iao_charge_in_the_clean_stack": -0.82}, {"atom": "Ga142", "bonds_angstrom": {"N121": 1.824, "N135": 1.899, "N126": 1.904}, "bond_angles_degrees": [113.3, 114.6, 120.8], "iao_charge": 0.97, "iao_charge_in_the_clean_stack": 0.99}, {"atom": "O154", "bonds_angstrom": {"Si178": 1.615, "Al144": 1.789}, "bond_angles_degrees": [146.1], "iao_charge": -0.93, "iao_charge_in_the_clean_stack": -0.86}], "new_bonds_angstrom": {"N122–Ge267": 2.08, "N124–Ge267": 1.94, "N125–Ge267": 2.22}, "broken_bonds_angstrom": {"N121–Ga137": 2.36, "N124–Ga137": 2.38, "Ga137–O151": 2.63, "Ga142–O154": 3.07}, "largest_move_of_a_host_atom_angstrom": {"within 5 Å": 0.77}, "localised_orbitals": [{"eV": 2.3, "spin": "both", "filling": 1.0, "largest_shares": {"Ge267": 0.43, "N124": 0.14, "N122": 0.1, "N125": 0.09}}, {"eV": 3.45, "spin": "both", "filling": 1.0, "share_on_the_near_atoms": 0.69, "largest_shares": {"Ga137": 0.47, "N121": 0.1, "N132": 0.08, "N124": 0.07}}], "included_correction_for_periodic_images_eV": 0.5}], "higher_forms_with_the_passivant": {"charge +2": {"HSE06": [{"eV_higher": 0.07, "net_spin_moment_mu_B": 0, "new_bonds_angstrom": {"N122–Ge267": 1.81, "N124–Ge267": 1.79, "N125–Ge267": 1.81}}], "r²SCAN": [{"eV_higher": 0.14, "net_spin_moment_mu_B": 0, "new_bonds_angstrom": {"N122–Ge267": 1.81, "N124–Ge267": 1.8, "N125–Ge267": 1.82}}]}, "charge +1": {"HSE06": [{"eV_higher": 0.1, "net_spin_moment_mu_B": 1, "new_bonds_angstrom": {"N122–Ge267": 1.9, "N124–Ge267": 1.9, "N125–Ge267": 1.92}}], "r²SCAN": [{"eV_higher": 0.09, "net_spin_moment_mu_B": 1, "new_bonds_angstrom": {"N122–Ge267": 1.91, "N124–Ge267": 1.91, "N125–Ge267": 1.92}}]}, "charge 0": {"HSE06": [{"eV_higher": 0.16, "net_spin_moment_mu_B": 0, "new_bonds_angstrom": {"N122–Ge267": 2.03, "N124–Ge267": 2.06, "N125–Ge267": 2.08}}], "r²SCAN": [{"eV_higher": 0.15, "net_spin_moment_mu_B": 0, "new_bonds_angstrom": {"N122–Ge267": 2.04, "N124–Ge267": 2.06, "N125–Ge267": 2.08}}]}}, "charges_tried_and_not_held_with_the_passivant": {"r²SCAN": {"+4": "a hole lay in the stack's own filled states, wholly or in part"}}, "run_times": ["r²SCAN relaxation in our DFT code, 6 runs (265 to 266 atoms): 43 to 801 s each on 16 vCPUs (AMD EPYC, Intel Xeon).", "search of the defect's forms with the learned potential PET-MAD, 2 runs (265 atoms): 134 to 185 s each on 16 vCPUs (AMD EPYC, Intel Xeon).", "r²SCAN single point with a search for lower states in our DFT code, 4 runs (265 to 266 atoms): 146 to 211 s each on 16 vCPUs (AMD EPYC, Intel Xeon).", "r²SCAN rough single points on the proposed forms in our DFT code, 3 runs (265 atoms): 82 to 115 s each on 16 vCPUs (AMD EPYC).", "HSE06 relaxation in our DFT code, 9 runs (265 to 266 atoms): 18 to 36 s each on one H100.", "HSE06 single point with a search for lower states in our DFT code (266 atoms): 35 s on one H200.", "HSE06 relaxation in our DFT code, 3 runs (265 atoms): 21 to 32 s each on one H200.", "HSE06 single point with a search for lower states in our DFT code, 3 runs (265 atoms): 672 to 904 s each on 32 vCPUs (AMD EPYC, Intel Xeon).", "HISS single point with a search for lower states in our DFT code, 3 runs (265 atoms): 49 to 75 s each on one H200.", "HISS single point with a search for lower states in our DFT code, 6 runs (265 to 266 atoms): 54 to 73 s each on one H100.", "TASK single point with a search for lower states in our DFT code, 4 runs (265 to 266 atoms): 122 to 283 s each on 16 vCPUs (AMD EPYC, Intel Xeon).", "r²SCAN relaxation in our DFT code, 14 runs (265 to 266 atoms): 12 to 22 s each on one H100.", "r²SCAN single point with a search for lower states in our DFT code, 5 runs (265 atoms): 13 to 24 s each on one H100.", "HSE06 single point with a search for lower states in our DFT code, 5 runs (265 atoms): 38 to 73 s each on one H100.", "TASK single point with a search for lower states in our DFT code, 5 runs (265 atoms): 13 to 17 s each on one H100."]}